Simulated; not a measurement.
{"formula": "MgFeP2O7", "space_group": "P-1", "property": "dielectric response", "method": {"name": "r²SCAN+U (U = 2.5 eV on Fe) finite displacements for the vibrations and the Born charges, by forces and Berry phases, and HSE06 perturbation theory for the electronic permittivity, at 0 K, in its magnetic order", "program": "dft", "known_error": "In our tests of this method on magnetic insulators in which HSE06 gave a value, most of them with a U, the electronic permittivity was typically 5% from the measured one (12 crystals, whose mean errors reached 10%), and the static one typically 7% (15, many measured at room temperature, whose mean errors reached 21%)."}, "notes": ["Perturbation theory here doesn't take r²SCAN with spin, so the electronic permittivity is HSE06's, on the same structure.", "The indices and the reflectance, at normal incidence, hold well below the gap and above the vibrations, and the polarisability is by Clausius and Mossotti's relation. A single permittivity is a mean over directions, and the single index and the reflectance follow from the mean electronic permittivity. The principal indices are listed lowest first, and the birefringence is their spread.", "Tensors have x along a and y in the plane of a and b, and a Born tensor is that of the atom at its site's listed position, with a row for each direction of the field. An element's sites are numbered in the structure's order.", "The listed frequencies are harmonic, at Γ and transverse, with each degenerate set given once. Stability away from Γ wasn't calculated.", "The remaining notes are on the crystal's structure and ground state.", "In our tests on oxides, the gap in r²SCAN with a U missed measured ones by 0.5 eV on average, and was about as often too wide as too narrow.", "r²SCAN+U can choose the wrong magnetic order, or give one to a crystal that really has none."], "structure": {"cell": {"a": 5.495, "b": 6.365, "c": 7.343, "alpha": 82.12, "beta": 86.42, "gamma": 72.25}, "sites": [["Mg", "2i", 0.1707, 0.3442, 0.3487], ["Fe", "2i", 0.2384, 0.8435, 0.8028], ["P", "2i", 0.2763, 0.8016, 0.3879], ["P", "2i", 0.3067, 0.3182, 0.908], ["O", "2i", 0.1092, 0.649, 0.4314], ["O", "2i", 0.1245, 0.0422, 0.3309], ["O", "2i", 0.1406, 0.549, 0.8294], ["O", "2i", 0.1918, 0.1356, 0.8887], ["O", "2i", 0.3892, 0.3145, 0.1029], ["O", "2i", 0.4319, 0.7201, 0.2084], ["O", "2i", 0.4577, 0.7785, 0.544]], "relaxed_in": "r²SCAN+U (U = 2.5 eV on Fe)", "starting_structure": "a calculated one from the Materials Project"}, "values": {"static_permittivity": 7.09, "electronic_permittivity": 2.78, "ionic_permittivity": 4.31, "refractive_index": 1.67, "principal_refractive_indices": [1.647, 1.672, 1.68], "birefringence": 0.033, "reflectance_below_the_gap": 0.062, "electronic_polarisability_Å3_per_formula_unit": 10.8, "static_permittivity_tensor": [[6.88, -0.1, -0.61], [-0.1, 6.59, -0.37], [-0.61, -0.37, 7.79]], "electronic_permittivity_tensor": [[2.75, 0, 0.04], [0, 2.82, 0.01], [0.04, 0.01, 2.76]], "born_charges_e": [{"site": "Mg", "mean": 2.27, "tensor": [[2.39, 0.05, 0.03], [0.02, 2.24, 0.03], [-0.03, 0.02, 2.18]]}, {"site": "Fe", "mean": 2.37, "tensor": [[2.25, 0.13, 0.32], [0.08, 2.78, 0.08], [0.27, -0.01, 2.07]]}, {"site": "P1", "mean": 3.68, "tensor": [[3.47, -0.47, -0.32], [-0.03, 3.6, 0.15], [0.08, 0.08, 3.98]]}, {"site": "P2", "mean": 3.83, "tensor": [[3.74, 0.15, -0.02], [-0.13, 3.99, -0.13], [-0.28, 0.13, 3.76]]}, {"site": "O1", "mean": -1.64, "tensor": [[-1.86, -0.44, 0.23], [-0.47, -1.72, 0.01], [0.24, 0.06, -1.35]]}, {"site": "O2", "mean": -1.7, "tensor": [[-1.54, 0.46, -0.21], [0.34, -2.25, 0.31], [-0.22, 0.32, -1.31]]}, {"site": "O3", "mean": -1.8, "tensor": [[-1.48, 0.17, -0.17], [0.15, -2.55, 0.54], [-0.09, 0.39, -1.35]]}, {"site": "O4", "mean": -1.72, "tensor": [[-1.62, -0.78, -0.15], [-0.65, -2.36, -0.27], [-0.05, -0.23, -1.17]]}, {"site": "O5", "mean": -1.7, "tensor": [[-1.59, 0.09, -0.41], [0.14, -1.25, -0.02], [-0.49, -0.06, -2.26]]}, {"site": "O6", "mean": -1.89, "tensor": [[-2.01, 0.51, 1.15], [0.5, -1.3, -0.63], [1.07, -0.62, -2.36]]}, {"site": "O7", "mean": -1.7, "tensor": [[-1.75, 0.13, -0.44], [0.08, -1.16, -0.06], [-0.51, -0.07, -2.18]]}], "infrared_active_frequencies_cm-1": [128, 155, 167, 178, 207, 212, 241, 271, 284, 307, 321, 343, 381, 403, 427, 434, 491, 524, 541, 547, 573, 579, 719, 946, 1044, 1067, 1077, 1101, 1128, 1171], "permittivity_that_each_adds": [0.4, 0.12, 0.04, 0.14, 0.1, 0.23, 0.05, 0.47, 0.39, 0.48, 0.22, 0.08, 0.16, 0.04, 0.08, 0.09, 0.0, 0.21, 0.05, 0.18, 0.02, 0.09, 0.02, 0.15, 0.06, 0.12, 0.11, 0.16, 0.02, 0.03], "other_optical_frequencies_cm-1": [78, 111, 129, 157, 171, 190, 201, 211, 248, 252, 256, 298, 311, 340, 370, 388, 397, 422, 444, 468, 531, 556, 572, 588, 596, 725, 955, 1048, 1070, 1085, 1109, 1134, 1143], "highest_polar_longitudinal_frequency_cm-1": 1249}, "ground_state": {"method": "r²SCAN+U", "program": "dft", "energy_above_hull_meV_per_atom": 0, "magnetic_order": "antiferromagnetic"}, "notes_on_the_results": {"notes": ["Of the 4.31 that the ions add to the mean permittivity, 0.48 comes from the vibration at 307 cm⁻¹ (kinetic energy 67% Mg and 22% O), 0.47 from that at 271 cm⁻¹ (56% Mg and 31% O) and 0.40 from that at 128 cm⁻¹ (45% Fe and 43% O). The polar vibrations' mean frequency, weighted by what each adds and taken over inverse squares, is 253 cm⁻¹.", "The lowest optical vibration's kinetic energy is 45% O and 44% Fe, and the highest one's 60% O and 40% P.", "The structure's symmetry forbids piezoelectricity.", "For comparison, the crystal was relaxed again and calculated wholly in PBEsol, with a U of 3.5 eV on Fe. Its volume there is 0.5% larger. Its gap on the k-mesh is then 3.41 eV. That gives a mean electronic permittivity of 3.05 and a static one of 7.56, with the lowest vibration at 77 cm⁻¹. That relaxation, and any run in PBEsol with phonons or Berry phases, count in this record's times, but not in its values."]}, "run_times": {"this_property": ["r²SCAN+U finite-difference Γ-point phonons with their ground state (44 atoms, 24 k-points, spin-polarised): 4.5 h on 16 vCPUs (AMD EPYC).", "r²SCAN+U single point with Berry-phase polarisation, 59 runs (44 atoms, 36 k-points, spin-polarised): 2.2 to 13 min each on 16 vCPUs, summing to 4.9 h.", "r²SCAN+U single point with Berry-phase polarisation, 8 runs (44 atoms, 36 k-points, spin-polarised): 28 to 30 s each on one H100 GPU, summing to 3.7 min.", "HSE06 single point (44 atoms, 8 k-points, spin-polarised): 11 min on 16 vCPUs (AMD EPYC).", "HSE06 DFPT permittivity and Born charges with their ground state (44 atoms, 8 k-points, spin-polarised): 43 min on 32 vCPUs (AMD EPYC).", "PBEsol+U single point, 2 runs (44 atoms, 24 k-points, spin-polarised): 45 to 73 s each on 4 vCPUs (Intel Xeon).", "PBEsol+U single point (44 atoms, 90 k-points, spin-polarised): 31 s on 16 vCPUs (AMD EPYC).", "PBEsol+U search for the lowest filling of the orbitals (44 atoms, 8 k-points, spin-polarised, light settings): 2.5 min on 4 vCPUs (Intel Xeon 6975P-C).", "PBEsol+U relaxation (44 atoms, 24 k-points, spin-polarised, 8 steps): 24 s on 16 vCPUs (AMD EPYC).", "PBEsol+U single point with band energies, 2 runs (44 atoms, 90 k-points, spin-polarised): 36 s (bands at 14 k-points) and 98 s (bands at 107 k-points) on 16 vCPUs (AMD EPYC).", "PBEsol+U DFPT Γ-point phonons, permittivity and Born charges with their ground state (44 atoms, 24 k-points, 64-point k-mesh for the field's response in a reduced basis, spin-polarised): 4.3 h on 16 vCPUs (Intel Xeon).", "Together these used 246 vCPU-hours and 3.7 min of an H100."]}}